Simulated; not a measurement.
{"formula": "MgCd3", "space_group": "P6_3/mmc", "property": "Seebeck coefficient against doping and temperature", "of": {"carriers": "electrons"}, "method": {"name": "Boltzmann equation at a constant relaxation time, on HSE06's bands with spin–orbit coupling, as our own script fitted them to its levels and r²SCAN's", "program": "The DFT code and BoltzTraP2 26.3.1", "known_error": "In our tests on five undoped semimetals at 300 K, it had the wrong sign in two, and missed the measured coefficients by 8 to 79 μV/K, while it gave another, Fe₂VAl, a false gap of about 1 eV. In later tests with the DFT code on ScAs and WSi₂, whose bands overlap by over 1 eV, it had the right signs, and missed their small coefficients by up to 7 μV/K. Our only test on a doped crystal whose bands overlap by over 0.1 eV in r²SCAN was Cu₃SbSe₄, which is really a semiconductor, and there it missed measured coefficients by up to 370 μV/K."}, "notes": ["Each mass is that of one parabolic band with as many electrons and the same conductivity or Seebeck coefficient. Those are of the electrons alone, and count the undoped crystal's own among them.", "The values without an axis are for grains of all orientations side by side.", "While one sign of carrier conducts, the coefficient depends on how the relaxation time changes with energy, and not on its length. The second set of values has scattering in proportion to the density of states, which in doped crystals missed measurements by more, nearly always falling short, and sometimes had the wrong sign. Among undoped semimetals it had the measured sign in CoSi, NbP, NbAs, TaAs and ScAs, but on r²SCAN's bands not in Fe₂VAl.", "Doping only moves the Fermi level in the static crystal's bands, which is crude at 10²¹ per cm³. Phonon drag and polarons are left out, and whether the crystal can be so doped or so heated isn't calculated."], "caution": "Some of these results are doubtful; see the notes after them.", "values": {"seebeck_coefficient_microvolt_per_K": null}, "structure": {"cell": {"a": 6.308, "c": 4.879}, "sites": [["Mg", "2c", "1/3", "2/3", 0.25], ["Cd", "6h", 0.833, 0.666, 0.25]], "relaxed_in": "r²SCAN", "starting_structure": "a measured one from the Crystallography Open Database"}, "ground_state": {"method": "r²SCAN", "program": "dft", "energy_above_hull_meV_per_atom": 0, "magnetic_order": "none"}, "notes_on_the_results": {"notes": ["The interpolation misses further points by about 16 meV, which is more than our check allows. So the figures are only a guide, and aren't counted as this crystal's values.", "The bands are r²SCAN's, corrected by a fit to HSE06's own levels at 51 k-points. Near the edges the fit misses a point that is left out of it by about 15 meV, on average.", "The bands have an overlap of 1.92 eV, against an overlap of 1.84 eV in r²SCAN with spin–orbit coupling. A narrow gap or an overlap can change much with the method, and these results with it.", "Within 0.3 eV of their bottom, the conduction bands have minima at a point near k = (0.03, 0, 0.46) (2 valleys), at A (one valley, shared by 2 bands, 0.05 eV higher) and at a point near k = (0.33, 0.33, 0.11) (4 valleys, 0.12 eV higher). Here k is in the reciprocal axes of the conventional cell. Valleys with a barrier of under 15 meV between them count as one.", "BoltzTraP2 interpolated the bands from 687 k-points that symmetry leaves distinct, and misses further points in and around the overlap by about 16 meV.", "If the real crystal has a gap, even HSE06 may leave it too narrow or closed, since the structure was relaxed without one, which can move the bonds that set it.", "The undoped crystal's own electrons and holes change the coefficient by 10 μV/K or more up to 10²¹ per cm³ at 300 K, up to 10²¹ at 600 K and up to 10²¹ at 900 K, and the second set's often at heavier doping and lower temperature too. Those values hang on the overlap, and on giving electrons and holes the same relaxation time.", "The undoped values hang on the overlap, and the coefficient above all on the assumption that electrons and holes have the same relaxation time. At 600 and 900 K the two sets disagree even in its sign, so the bands alone don't settle it.", "The highest power factor is sought among the dopings of 10¹⁷ to 10²¹ per cm³ that give the coefficient the carriers' own sign, and leave the Fermi level within 0.5 eV of the overlap. At 300, 600 and 900 K it is still rising at one of those limits. At 300, 600 and 900 K its coefficient is under 100 μV/K in size, so the carriers' own conduction of heat would leave a poor thermoelectric."]}, "run_times": {"this_property": ["r²SCAN+SOC single point with band energies, 12 runs (8 atoms, 441 k-points): from 12 s (bands at 9 k-points) to 28 s (bands at 88 k-points) on 16 vCPUs (AMD EPYC), summing to 4.2 min.", "Gaussian-process model of a hybrid's correction to the bands, 4 runs: 1 to 2 s each on 4 vCPUs (AMD EPYC), summing to 7 s.", "HSE06+SOC single point with band energies, 4 runs (8 atoms, 36 k-points, light settings): from 96 s (bands at 9 k-points) to 1.9 min (bands at 12 k-points) on 16 vCPUs (AMD EPYC), summing to 6.8 min.", "BoltzTraP2, band interpolation and Boltzmann transport (8 atoms, 11 bands, 687 irreducible k-points): 37 s on 4 vCPUs (AMD EPYC).", "BoltzTraP2, band interpolation and search for valleys (8 atoms, 11 bands, 687 irreducible k-points): 33 s on 4 vCPUs (AMD EPYC).", "Together these used 3.0 vCPU-hours."]}}